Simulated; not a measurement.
{"formula": "Pb4SnSe5", "space_group": "R-3m", "property": "spin–orbit splittings at the band edges", "method": {"name": "r²SCAN with spin–orbit coupling", "program": "dft", "known_error": "In our tests on 11 semiconductors with no atom heavier than tellurium, r²SCAN's split-off energies were typically 5% under the measured ones (in Carrier and Wei, arXiv:cond-mat/0403409), while its gaps are usually too narrow, and its spin splittings have had only one test against measurement (Sakano et al., arXiv:1205.3005)."}, "notes": ["The bands, and so the gap, were made self-consistent with spin–orbit coupling, with no atom moved.", "The crystal has an inversion, which with time reversal keeps every level twofold, so no band's spins are split.", "The ground state's gap with the coupling is from another run, whose band edges were sought in another way.", "Coordinates of k are in the reciprocal axes of the conventional cell.", "The remaining notes are on the crystal's structure and ground state.", "The ground state's two gaps alone don't show whether spin–orbit coupling has inverted the bands.", "Without spin–orbit coupling, the gap in r²SCAN+rVV10 of a compound of Pb, Bi or Po can be far wider than the real one, as it is in PbTe and Bi₂Te₃.", "With spin–orbit coupling a gap in r²SCAN+rVV10 is usually too narrow, unless the bands are inverted, so it needn't be nearer the real one than the gap without."], "caution": "Some of these results are doubtful; see the notes after them.", "values": {"r²SCAN_gap_without_the_coupling_eV": 0.35, "r²SCAN_gap_with_the_coupling_eV": 0.05, "valence_top_at": "zone-boundary point k = (0, 0, 1.5)", "conduction_bottom_at": "zone-boundary point k = (0, 0, 1.5)", "valence_spin_splitting_meV": 0, "valence_spin_splitting_coefficient_α_eV_Å": 0, "conduction_spin_splitting_meV": 0, "conduction_spin_splitting_coefficient_α_eV_Å": 0}, "structure": {"cell": {"a": 4.319, "c": 52.948}, "sites": [["Pb", "6c", 0, 0, 0.2004], ["Pb", "6c", 0, 0, 0.399], ["Sn", "3a", 0, 0, 0], ["Se", "3b", 0, 0, 0.5], ["Se", "6c", 0, 0, 0.0993], ["Se", "6c", 0, 0, 0.3016]], "relaxed_in": "r²SCAN+rVV10", "starting_structure": "a calculated one from the Materials Project"}, "ground_state": {"method": "r²SCAN+rVV10", "program": "dft", "energy_above_hull_meV_per_atom": 10, "magnetic_order": "none"}, "notes_on_the_results": {"notes": ["In so narrow a gap the coupling may have inverted the bands, which this calculation doesn't check.", "Without the coupling, neither edge is a threefold level that lies clear of the other bands, so no split-off energy is given."]}, "run_times": {"this_property": ["r²SCAN single point, 2 runs (10 atoms): 5 s (49 k-points) and 13 s (169 k-points) on 4 vCPUs (Intel Xeon).", "r²SCAN single point with band energies, 3 runs (10 atoms, 100 k-points): from 11 s (bands at 56 k-points) to 27 s (bands at 6 k-points) on 4 vCPUs, summing to 55 s.", "r²SCAN+SOC single point with band energies (10 atoms, 64 k-points, with a search for the band edges over many further k-points): 21 s on 16 vCPUs (Intel Xeon).", "Together these used 10 vCPU-minutes."]}}